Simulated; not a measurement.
{"formula": "Ir2Pt", "space_group": "Immm", "property": "plasma frequency and Fermi velocity", "method": {"name": "r²SCAN", "program": "The DFT code and BoltzTraP2 26.3.1", "known_error": "In our tests on 28 metals, its plasma frequencies missed the measured ones by 13% in the median and were mostly too high, most of all in the magnets Fe and FeSn, at 1.7 and 2.6 times the measured."}, "notes": ["BoltzTraP2 interpolated the bands from 5117 irreducible k-points. The sums over the Fermi surface are at 300 K, without spin–orbit coupling. The plasma frequency is Drude's, unscreened. All electrons are taken to have one mean free path λ, which isn't calculated. Correlations that make electrons heavier are left out."], "values": {"plasma_frequency_eV": 7.93, "rms_fermi_velocity_1e5_m_per_s": 5.5, "resistivity_times_mean_free_path_1e-16_ohm_m2": 4.62, "lowest_plasma_frequency_eV": 7.54, "highest_plasma_frequency_eV": 8.25, "resistivity_times_mean_free_path_along_best_axis_1e-16_ohm_m2": 4.35, "resistivity_times_mean_free_path_along_worst_axis_1e-16_ohm_m2": 5.13}, "structure": {"cell": {"a": 2.753, "b": 3.861, "c": 8.214}, "sites": [["Ir", "4i", 0, 0, 0.3303], ["Pt", "2a", 0, 0, 0]], "relaxed_in": "r²SCAN", "starting_structure": "a calculated one from the Alexandria database"}, "ground_state": {"method": "r²SCAN", "program": "dft", "energy_above_hull_meV_per_atom": 74, "magnetic_order": "none"}, "notes_on_the_results": {"notes": ["The plasma frequency is 8.25 eV along a, 7.98 along b and 7.54 along c, with a root mean square of 7.93. On their own k-mesh, these sums have 1.16 states per eV and atom at the Fermi level.", "The resistivity times λ is 4.35 × 10⁻¹⁶ Ω m² along a, 4.45 along b and 5.13 along c, with a harmonic mean of 4.62."]}, "run_times": {"this_property": ["r²SCAN single point with band energies, 8 runs (3 atoms, 960 k-points): from 10 s (bands at 249 k-points) to 29 s (bands at 1,705 k-points) on 4 vCPUs (Intel Xeon), summing to 2.3 min.", "r²SCAN single point with band energies (3 atoms, 960 k-points, bands at 1,734 k-points): 13 s on 16 vCPUs (Intel Xeon).", "BoltzTraP2, band interpolation and Boltzmann transport, 3 runs (3 atoms, 7 bands): from 14 s (249 irreducible k-points) to 29 s (1,734 irreducible k-points) on 4 vCPUs (AMD EPYC), summing to 58 s.", "BoltzTraP2, band interpolation and Boltzmann transport (3 atoms, 7 bands, 5,117 irreducible k-points): 1.7 min on 32 vCPUs (AMD EPYC).", "Together these used 70 vCPU-minutes."]}}